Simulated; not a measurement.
{"formula": "CsCoZrSe3", "space_group": "P2_1/m", "property": "orbital make-up of the electronic states", "method": {"name": "r²SCAN+rVV10, with Löwdin's projections of the states", "program": "our DFT code", "known_error": "In our tests on 61 crystals, our DFT code and VASP agreed within 0.05 eV on a centre and 1 point on a share nine times in ten, but another choice of orbitals often changes a share by 10 to 60% of itself, and typically moves a centre by 0.1 eV, or by 0.3 for an early metal's d and 0.7 for a metal's p."}, "notes": ["Our DFT code projects the states on free atoms' orbitals, made orthogonal by Löwdin's method, and our own script averages over energy, so counts and shares are approximate.", "A shell's centre is the mean energy of the middle 80% of its filled states, over all its element's atoms, and its marks are the means around their 10% and 90% points. Its count includes its share of the bonds, so a formally empty shell has one too.", "Energies are from the valence-band top, and states are counted down to −12 eV, or −17 for Cs 5p, Zr 4d and Se 4p. A shell may have gaps between its marks, so its centre is a mean and needn't be a level. Weight in a distant band can pull a mark far out, and the centre too.", "The shares of the highest filled and the lowest empty state are means over any states that are degenerate with them. Those within 0.3 eV can differ, since a flatter band nearby can outweigh that state.", "The rest of the states lies in shells that aren't named, such as most elements' outer s, or in no orbital, as between the atoms. Most metals' empty p shells aren't projected on, so their neighbours' counts and shares take in part of that weight.", "The empty d shell of Cs isn't projected on, so the other atoms' shares take in part of that weight.", "These states are calculated without spin–orbit coupling, which would split Cs 5p and Se 4p.", "The remaining notes are on the crystal's structure and ground state.", "r²SCAN's large moments can open a gap in a chalcogenide or pnictide of Fe, Co or Ni that is really a metal, as FeSe is, though a real gap may also be over twice as wide.", "r²SCAN+rVV10 can choose the wrong magnetic order, or give one to a crystal that really has none."], "values": {"filled_shells": {"Cs 5p": {"electrons_per_atom": 6.0, "centre_eV": -9.23, "lower_mark_eV": -9.7, "upper_mark_eV": -8.8}, "Co 3d": {"electrons_per_atom": 7.7, "centre_eV": -2.18, "lower_mark_eV": -4.3, "upper_mark_eV": -0.6}, "Zr 4d": {"electrons_per_atom": 2.8, "centre_eV": null, "lower_mark_eV": null, "upper_mark_eV": -0.9}, "Se 4p": {"electrons_per_atom": 4.8, "centre_eV": -3.24, "lower_mark_eV": -4.9, "upper_mark_eV": -1.4}}, "shares_within_0.3_eV_of_the_valence_band_top_percent": {"Co 3d": 50, "Se 4p": 30, "Zr 4d": 15, "the rest": 6}, "shares_within_0.3_eV_of_the_conduction_band_bottom_percent": {"Zr 4d": 70, "Se 4p": 12, "Co 3d": 8, "the rest": 10}, "shares_of_the_highest_filled_state_percent": {"Co 3d": 39, "Se 4p": 37, "Zr 4d": 19, "the rest": 5}, "shares_of_the_lowest_empty_state_percent": {"Zr 4d": 74, "Se 4p": 9, "Co 3d": 5, "the rest": 12}}, "structure": {"cell": {"a": 9.373, "b": 3.862, "c": 10.004, "beta": 115.81}, "sites": [["Cs", "2e", 0.238, 0.25, 0.2571], ["Co", "2e", 0.0814, 0.25, 0.6072], ["Zr", "2e", 0.6919, 0.25, 0.1625], ["Se", "2e", 0.12, 0.25, 0.8619], ["Se", "2e", 0.5219, 0.25, 0.8558], ["Se", "2e", 0.7926, 0.25, 0.4533]], "relaxed_in": "r²SCAN+rVV10", "starting_structure": "a calculated one from the Alexandria database"}, "ground_state": {"method": "r²SCAN+rVV10", "program": "our DFT code", "energy_above_hull_meV_per_atom": 0, "magnetic_order": "antiferromagnetic"}, "notes_on_the_results": {"notes": ["Part of Zr 4d lies far down, among the s bands, which pull its lower mark down to −9.1 eV, and can pull its centre too, which comes out at −3.29 eV, so neither is given as a value.", "The highest energy at which Cs 5p holds most of the states is −8.65 eV, and the next band begins 3.05 eV above that."]}, "run_times": {"this_property": ["Our DFT code, r²SCAN+rVV10 single point with density of states (12 atoms, 128 k-points, 588-point k-mesh for the density of states, spin-polarised): 6.0 min on 16 vCPUs (Intel Xeon)."]}}